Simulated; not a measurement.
{"formula": "GaMo4Se8", "space_group": "Imm2", "property": "magnetic ground state among collinear orders", "method": {"name": "r²SCAN", "program": "dft", "known_error": "On insulators without a U in our tests, it told rightly whether a magnet has a net moment or is an antiferromagnet in 124 of 135, missed measured ordered moments by 0.4 μB on average, and gave an order to 9 of 22 that really have none. Its competing phases and elements may have used one too. Put on one zero, their energies agreed within 0.13 meV per atom in nine of ten, but about one magnetic run in fifty ended in another state."}, "notes": ["The moments are spins alone, and a site's is that within a sphere whose radius is about 0.4 of its atom's shortest bond.", "A label such as Mo1 counts that element's sites, in the structure's order."], "caution": "Some of these results are doubtful; see the notes after them.", "values": {"magnetic_order": "ferromagnetic", "kind_of_order_is_decided_in_this_method": false, "net_moment_μB_per_formula_unit": 1.0, "magnetisation_T": 0.043, "site_moments_μB": {"Mo1": 0.19, "Mo2": 0.2}, "list_of_orders": [{"order": "parallel spins", "energy_meV_per_magnetic_atom": 0}, {"order": "spins opposed in half of the Mo1–Mo2 pairs at 4.36 Å, all of the Mo2–Mo2 pairs at 4.36 Å and all of the Mo1–Mo1 pairs at 4.43 Å", "energy_meV_per_magnetic_atom": 0.7}, {"order": "spins opposed in half of the Mo1–Mo2 pairs at 4.36 Å, all of the Mo2–Mo2 pairs at 4.36 Å and none of the Mo1–Mo1 pairs at 4.43 Å", "energy_meV_per_magnetic_atom": 0.7}]}, "structure": {"cell": {"a": 7.187, "b": 7.306, "c": 10.259}, "sites": [["Ga", "2a", 0, 0, 0], ["Mo", "4c", 0.192, 0, 0.4008], ["Mo", "4d", 0, 0.2016, 0.6029], ["Se", "4c", 0.2682, 0, 0.636], ["Se", "4c", 0.2717, 0, 0.1389], ["Se", "4d", 0, 0.2724, 0.8663], ["Se", "4d", 0, 0.2754, 0.3685]], "relaxed_in": "r²SCAN", "starting_structure": "a measured one from the Crystallography Open Database"}, "ground_state": {"method": "r²SCAN", "program": "dft", "energy_above_hull_meV_per_atom": 15}, "notes_on_the_results": {"notes": ["By their coarse meshes of k-points, the list's energies can be several meV off.", "The magnetic order is undecided, since the lowest states are too close to rank with confidence. One of them has opposed spins and no net moment, and the values are for another.", "This is the lowest state found from 15 collinear starts. The list's distances and energies, per Mo, are from rougher runs with fewer k-points, on the structure relaxed from parallel spins. With the two compared states relaxed and with the full k-points, the best other state lies 0.7 meV per Mo higher. The gap depends on the order: in r²SCAN and on the same k-points, another state, with opposed spins and no net moment, has a gap that is 0.07 eV wider. The list leaves out further states, from +0.9 up.", "In r²SCAN, a gap as narrow as this crystal's is often half the real one, or less."]}}